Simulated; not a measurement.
{"formula": "NaLi2NpBr8", "space_group": "P-1", "property": "magnetic ground state among collinear orders", "method": {"name": "r²SCAN+rVV10", "program": "dft", "known_error": "On compounds of Ce, Yb and the actinides in our tests, it told rightly whether a magnet has a net moment or is an antiferromagnet in 29 of 41, and gave moments to 30 of 43 that have no magnetic order."}, "notes": ["The moments are spins alone, and a site's is that within a sphere whose radius is about 0.4 of its atom's shortest bond.", "A label such as Br2 counts that element's sites, in the structure's order.", "A partly filled 5f shell has several states in r²SCAN, and a calculation can end in one that is up to 0.1 eV per atom above the lowest, with another gap and another ranking of the magnetic orders.", "The moments on neptunium are the spins alone, without the orbital moment, which opposes the spin and is usually as large or larger. The real moments on neptunium, and their order, may be quite different, or they may vanish.", "r²SCAN puts the filled 5f levels of neptunium too high and the empty ones too low, so the real gap may be much wider than r²SCAN's, as it was by 1.5 to 2 eV in our tests of three dioxides."], "caution": "Some of these results are doubtful; see the notes after them.", "values": {"magnetic_order": "antiferromagnetic", "kind_of_order_is_decided_in_this_method": false, "net_moment_μB_per_formula_unit": 0.0, "site_moments_μB": {"Np": [2.41, -2.41], "Br2": [0.11, -0.11], "Br3": [0.08, -0.08]}, "list_of_orders": [{"order": "the ground state's order (spins opposed in all of the Np–Np pairs at 6.64 Å, none at 6.81 Å and none at 8.48 Å)", "energy_meV_per_magnetic_atom": -0.3}, {"order": "spins opposed in all of the Np–Np pairs at 6.64 Å, all at 6.81 Å and none at 8.48 Å", "energy_meV_per_magnetic_atom": -0.2}, {"order": "spins opposed in none of the Np–Np pairs at 6.64 Å, none at 6.81 Å and all at 8.48 Å", "energy_meV_per_magnetic_atom": -0.1}, {"order": "parallel spins", "energy_meV_per_magnetic_atom": 0}]}, "structure": {"cell": {"a": 6.642, "b": 6.812, "c": 8.478, "alpha": 73.33, "beta": 91.36, "gamma": 77.9}, "sites": [["Na", "1a", 0, 0, 0], ["Li", "2i", 0.4497, 0.3555, 0.1599], ["Np", "1b", 0, 0, 0.5], ["Br", "2i", 0.0878, 0.2663, 0.2113], ["Br", "2i", 0.1347, 0.227, 0.6688], ["Br", "2i", 0.377, 0.7502, 0.5379], ["Br", "2i", 0.4039, 0.7401, 0.077]], "relaxed_in": "r²SCAN+rVV10", "starting_structure": "a calculated one from the Alexandria database"}, "ground_state": {"method": "r²SCAN+rVV10", "program": "dft", "energy_above_hull_meV_per_atom": null}, "notes_on_the_results": {"notes": ["By their coarse meshes of k-points, the list's energies can be several meV off.", "The lowest orders that were compared lie within 1 meV per magnetic atom of each other, so in this method the crystal would order only below about 10 K, if at all, unless other pairs of spins couple more strongly.", "The magnetic order is undecided, since the lowest states are too close to rank with confidence. One of them has a net moment of 2.0 μB per formula unit, and the values are for another. Spins are opposed in all of the Np–Np pairs at 6.64 Å and in none at 6.81 Å. The spins form alternating (100) layers, 6.5 Å apart. With its spins parallel, the net moment is 2.00 μB per formula unit, which counts the spin outside the spheres too.", "This is the lowest state found from nine collinear starts. The list's distances and energies, per Np, are from rougher runs with fewer k-points, on the structure relaxed from parallel spins. With the full k-points, and relaxed only where that promised a gain, this state lies 0.3 meV per Np below parallel spins. Relaxing this order promised next to no gain, so its structure is the one to which the parallel start relaxed. In the rougher runs, an opposed order at −0.2 meV per Np has a gap in r²SCAN+rVV10 that is 0.06 eV wider than parallel spins'. The list leaves out further states.", "The f electrons can settle in several states here, and a plain start needn't reach the lowest. So after a first relaxation and search of the magnetic orders, the DFT code searched for it, on coarse settings and with no symmetry imposed. The r²SCAN+rVV10 structure and order were then found again, starting from that search's orbitals. A lower state may still exist, as in a larger cell. The starts and orders that this record tells of are the second search's. Each search of the orbitals was also tried with a negligible U, of 10⁻⁶ eV, which can change where it ends. The crystal isn't compared with competing phases, since their orbitals weren't searched in that way. The ground state wasn't run with spin–orbit coupling."]}}